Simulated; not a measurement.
{"property": "core-level binding energies and their shifts (XPS)", "surface": "bare CoSi₂(111), ending in a Si–Co–Si trilayer", "species": "SiH3(NEt2) ((diethylamino)silane), after a reaction on the surface. It is split into C4H12NSi (bonded to the surface's Co and Si) and H (bonded to the surface's Co and Si). Within the adsorbate 1 Si–H bond opened.", "structure_from": "r²SCAN+rVV10 in our DFT code relaxed it, after a search with a learned potential. That search was for the whole adsorbate and met this product on the way, so other products may lie lower, and the barrier to it wasn't calculated. In that functional it lies at -2.80 eV from the clean slab and the free adsorbate.", "series": ["Core levels of the products of the adsorption of the monoaminosilanes on bare CoSi₂(111), ending in a Si–Co–Si trilayer, changing the amino group", "Core levels of the products of the adsorption of SiH3(NEt2) on bare silicides and aluminides, changing the compound"], "slab": "The slab was cut from the bulk crystal, with 3 Si–Co–Si trilayers. The lowest is held at the bulk's places. Here its cell has 55 Si, 27 Co, 13 H, 4 C and N in all, on 1.10 nm², which makes 0.91 of the added species per nm².", "definition": "A binding energy is the energy that takes one electron out of that atom's core shell, with the other electrons relaxed and the nuclei held, as in the main line of an X-ray photoelectron spectrum (XPS). It counts from the Fermi level. For a shift from a gas, the clean face's work function is added. A shift is this line less the other, so that a positive one is a higher binding energy. Its initial-state part is the change in the depth of the shell's Kohn–Sham level without a hole, and its final-state part is the rest, which is negative where the hole is better screened. Satellites, multiplets and vibrations are left out.", "method": "Plane-wave PAW DFT in VASP 6.6.1, in r²SCAN, RPBE and PBEsol, all on that one structure, with a cutoff of 450 eV, real-space projectors, Gaussian smearing of 0.15 eV, a shifted 3×3 mesh, and the Coulomb kernel cut off across the vacuum. The PAW files are Si_GW, Co, H, C and N_GW. Each energy is the difference of two self-consistent total energies, with and without the hole (ΔSCF). The hole is spherical and has no spin, and the rest of the core is frozen. The runs have no spin. The electron goes to the Fermi level. Our own classical correction, for a charge and its mirror image with the calculated dipole, takes out the repulsion of the hole's periodic images. Charges are Bader's, from critic2, and count the hole's own. They're only a rough guide to a shift, since a hole makes its atom's basin swell, and the border between two atoms of one element moves easily. So a species' gain of Bader electrons overstates what the hole draws from the slab, most of all where its atom is bonded to the surface. A bond here is a distance within about 0.4 Å of the sum of two covalent radii. For H that is 0.3 Å, so a line's fragment may be named without an H that bridges to the surface.", "scale": "The calculation gives only differences, so each functional is made to match one measured line of each element, which no shift depends on: Si 2p3/2 at 107.1 eV in SiH4 gas (our estimate from the 107.3 eV that Ozaki et al., 2016 give for Si 2p, which we take for the doublet's centre); N 1s at 405.52 eV in NH3 gas (as given by Jana and Herbert, 2023); C 1s at 290.84 eV in CH4 gas (as given by Wang and Chong, 2025); Co 2p3/2 at 778.06 eV from the Fermi level in CoTe₂ (as given by Shelke et al., 2025).", "known_errors": "Our lab check was on faces of metals, clean and with atoms or small molecules. r²SCAN missed 19 measured shifts of the substrate's own top atoms by 0.07 eV on average, or 20% of their mean size (RPBE by 0.06 eV and PBEsol by 0.06 eV), and by 0.1 at most, and had the right sign in 15 of the 15 of 0.2 eV or more. It missed 34 binding energies by 0.20 eV on average, or 0.05% (RPBE by 0.26 eV and PBEsol by 0.27 eV), and by 0.7 at most. In a change of those from one species or surface to another it missed by 0.29 eV, or 23% of the changes' mean size. That met our own marks. It had no case like this one, with such a species on this sort of substrate, so these values' errors may be larger. The scale of Co is set in a metallic crystal, and carries over to other materials less well. On such scales r²SCAN's binding energies of gases were off from measurements by -0.1 to +0.1 eV for Sn, -1.2 to -0.3 eV for Ti, -1.1 to -0.3 eV for Cr, +0.3 to +0.4 eV for Fe and +0.2 to +0.9 eV for Co (at most 0.3%), and no other element was tested. A distance between such a line and another element's has that error too, and shifts between like compounds should be surer. On the molecules by which we chose the PAW files, r²SCAN's shifts differed on average from those of all-electron PySCF, whose whole core relaxes, by 0.18 eV for Si (7%; 6 molecules; 0.11 eV in the final-state part alone), 0.04 eV for N (1%; 8 molecules; 0.02 eV in the final-state part alone), 0.05 eV for C (1%; 10 molecules; 0.03 eV in the final-state part alone) and 0.04 eV for Co (5%; 2 molecules; 0.17 eV in the final-state part alone). In tests on Al, Cu or Ru, a line moved by 0.02 eV on average and 0.07 at most with the holes twice as far apart, at the same coverage (6 holes, in PBEsol); by 0.01 eV on average and 0.02 at most with a finer k-mesh (6 holes, in PBEsol); by 0.04 eV on average and 0.14 at most with a cutoff of 600 eV and exact projectors (6 holes, in r²SCAN). At the top of a tall species the holes' distance moved one by 0.11 eV. No thicker slab of a metal was tested. No shift of a surface species from a free molecule was checked against measurements, and such a one also has the error of the face's vacuum level. The lines are for this coverage, and include the field of the species in the other cells. In three PBEsol tests outside metals, a quarter of the coverage moved a line by 0.14 to 0.37 eV, or 14 to 27% of the species' change to the vacuum level. A line also depends on its structure: bonds 0.02 Å shorter moved one molecule's Hf 4f by 0.22 eV.", "substrate": {"about": "Its own lines are of a hole in a supercell of 81 atoms of the bulk crystal, at the slab's calculated lattice. The scales' crystals have lattices of their own, so even a pure metal's line can differ a little from the one that sets its scale.", "binding_energy_eV": {"Co 2p3/2": {"r²SCAN": 778.54, "RPBE": 778.61, "PBEsol": 778.59}, "Si 2p3/2": {"r²SCAN": 99.39, "RPBE": 99.5, "PBEsol": 99.58}}, "clean_face's_work_function_eV": {"r²SCAN": 5.29, "RPBE": 5.06, "PBEsol": 5.2}, "work_function_with_the_species_in_r²SCAN_eV": 4.12}, "lines": [{"line": "Si 2p3/2", "atom": "Si1", "which_is": "Si in C4H12NSi, bonded to 2 H and N, and to Co of the surface", "atoms_like_it_with_itself": 1, "bond_lengths_ang": {"H": [1.49, 1.5], "N": [1.88], "surface Co": [2.25]}, "height_over_the_clean_face's_outermost_heavy_atom_ang": 1.8, "binding_energy_eV": {"r²SCAN": 100.14, "RPBE": 100.18, "PBEsol": 100.19}, "shifts": [{"from": "the substrate's own line", "eV": {"r²SCAN": 0.75, "RPBE": 0.68, "PBEsol": 0.62}, "initial-state_part_in_r²SCAN_eV": 0.02, "final-state_part_in_r²SCAN_eV": 0.73}, {"from": "free SiH3(NEt2)'s Si bonded to 3 H and N", "eV": {"r²SCAN": -1.12, "RPBE": -1.25, "PBEsol": -1.12}, "initial-state_part_in_r²SCAN_eV": 1.73, "final-state_part_in_r²SCAN_eV": -2.85}], "in_r²SCAN": {"bader_charge_without_and_with_the_hole_e": [2.01, 1.19], "species'_gain_of_bader_electrons_with_the_hole": 0.99, "correction_for_the_hole's_images_already_included_eV": -0.02}}, {"line": "N 1s", "atom": "N2", "which_is": "N in C4H12NSi, bonded to 2 C and Si, and to Si of the surface", "atoms_like_it_with_itself": 1, "bond_lengths_ang": {"C": [1.5, 1.5], "Si": [1.88], "surface Si": [1.97]}, "height_over_the_clean_face's_outermost_heavy_atom_ang": 2.1, "binding_energy_eV": {"r²SCAN": 399.07, "RPBE": 399.11, "PBEsol": 399.25}, "shifts": [{"from": "free SiH3(NEt2)'s N bonded to 2 C and Si", "eV": {"r²SCAN": 0.4, "RPBE": 0.25, "PBEsol": 0.33}, "initial-state_part_in_r²SCAN_eV": 3.08, "final-state_part_in_r²SCAN_eV": -2.68}], "in_r²SCAN": {"bader_charge_without_and_with_the_hole_e": [-1.6, -1.38], "species'_gain_of_bader_electrons_with_the_hole": 0.53, "correction_for_the_hole's_images_already_included_eV": -0.04}}, {"line": "C 1s", "atom": "C3", "which_is": "C in C4H12NSi, bonded to 2 H, N and C", "atoms_like_it_with_itself": 2, "bond_lengths_ang": {"H": [1.09, 1.09], "N": [1.5], "C": [1.51]}, "height_over_the_clean_face's_outermost_heavy_atom_ang": 2.9, "binding_energy_eV": {"r²SCAN": 285.59, "RPBE": 285.62, "PBEsol": 285.64}, "shifts": [{"from": "free SiH3(NEt2)'s C bonded to 2 H, N and C", "eV": {"r²SCAN": -0.51, "RPBE": -0.64, "PBEsol": -0.58}, "initial-state_part_in_r²SCAN_eV": 1.51, "final-state_part_in_r²SCAN_eV": -2.02}], "in_r²SCAN": {"bader_charge_without_and_with_the_hole_e": [0.31, -0.78], "species'_gain_of_bader_electrons_with_the_hole": 0.46, "range_of_the_like_atoms'_initial-state_shifts_from_this_one_eV": [0.0, 0.07], "correction_for_the_hole's_images_already_included_eV": -0.09}}, {"line": "C 1s", "atom": "C4", "which_is": "C in C4H12NSi, bonded to 3 H and C", "atoms_like_it_with_itself": 2, "bond_lengths_ang": {"H": [1.09, 1.09, 1.09], "C": [1.51]}, "height_over_the_clean_face's_outermost_heavy_atom_ang": 3.1, "binding_energy_eV": {"r²SCAN": 284.66, "RPBE": 284.74, "PBEsol": 284.72}, "shifts": [{"from": "free SiH3(NEt2)'s C bonded to 3 H and C", "eV": {"r²SCAN": -0.53, "RPBE": -0.65, "PBEsol": -0.6}, "initial-state_part_in_r²SCAN_eV": 1.27, "final-state_part_in_r²SCAN_eV": -1.8}], "in_r²SCAN": {"bader_charge_without_and_with_the_hole_e": [-0.01, -1.12], "species'_gain_of_bader_electrons_with_the_hole": 0.38, "range_of_the_like_atoms'_initial-state_shifts_from_this_one_eV": [0.0, 0.22], "correction_for_the_hole's_images_already_included_eV": -0.13}}, {"line": "Co 2p3/2", "atom": "Co5", "which_is": "surface Co bonded to 7 Si, and to Si of the species", "atoms_like_it_with_itself": 1, "bond_lengths_ang": {"Si": "2.22 to 2.43", "species Si": [2.25]}, "height_over_the_clean_face's_outermost_heavy_atom_ang": -0.5, "binding_energy_eV": {"r²SCAN": 778.76, "RPBE": 778.8, "PBEsol": 778.78}, "shifts": [{"from": "the substrate's own line", "eV": {"r²SCAN": 0.22, "RPBE": 0.2, "PBEsol": 0.19}, "initial-state_part_in_r²SCAN_eV": 0.26, "final-state_part_in_r²SCAN_eV": -0.04}], "in_r²SCAN": {"bader_charge_without_and_with_the_hole_e": [-1.19, -0.88], "correction_for_the_hole's_images_already_included_eV": 0.0}}, {"line": "Si 2p3/2", "atom": "Si6", "which_is": "surface Si bonded to 3 Co and Si, and to N of the species", "atoms_like_it_with_itself": 1, "bond_lengths_ang": {"Co": [2.27, 2.29, 2.32], "Si": [2.61], "species N": [1.97]}, "height_over_the_clean_face's_outermost_heavy_atom_ang": 0.1, "binding_energy_eV": {"r²SCAN": 99.52, "RPBE": 99.61, "PBEsol": 99.69}, "shifts": [{"from": "the substrate's own line", "eV": {"r²SCAN": 0.13, "RPBE": 0.11, "PBEsol": 0.12}, "initial-state_part_in_r²SCAN_eV": 0.16, "final-state_part_in_r²SCAN_eV": -0.03}], "in_r²SCAN": {"bader_charge_without_and_with_the_hole_e": [0.94, 0.07], "correction_for_the_hole's_images_already_included_eV": 0.0}}, {"line": "Co 2p3/2", "atom": "Co7", "which_is": "surface Co bonded to H and 7 Si", "atoms_like_it_with_itself": 1, "bond_lengths_ang": {"H": [1.6], "Si": "2.22 to 2.38"}, "height_over_the_clean_face's_outermost_heavy_atom_ang": -0.5, "binding_energy_eV": {"r²SCAN": 778.46, "RPBE": 778.51, "PBEsol": 778.51}, "shifts": [{"from": "the substrate's own line", "eV": {"r²SCAN": -0.08, "RPBE": -0.09, "PBEsol": -0.08}, "initial-state_part_in_r²SCAN_eV": 0.06, "final-state_part_in_r²SCAN_eV": -0.14}], "in_r²SCAN": {"bader_charge_without_and_with_the_hole_e": [-0.94, -0.67], "correction_for_the_hole's_images_already_included_eV": 0.0}}, {"line": "Si 2p3/2", "atom": "Si8", "which_is": "surface Si bonded to H, 3 Co and 3 Si", "atoms_like_it_with_itself": 1, "bond_lengths_ang": {"H": [1.71], "Co": [2.19, 2.22, 2.22], "Si": [2.56, 2.59, 2.61]}, "height_over_the_clean_face's_outermost_heavy_atom_ang": -0.1, "binding_energy_eV": {"r²SCAN": 99.16, "RPBE": 99.26, "PBEsol": 99.35}, "shifts": [{"from": "the substrate's own line", "eV": {"r²SCAN": -0.22, "RPBE": -0.24, "PBEsol": -0.23}, "initial-state_part_in_r²SCAN_eV": -0.07, "final-state_part_in_r²SCAN_eV": -0.15}], "in_r²SCAN": {"bader_charge_without_and_with_the_hole_e": [0.91, -0.22], "correction_for_the_hole's_images_already_included_eV": 0.0}}], "agreement_of_the_functionals": {"shifts_whose_sign_they_agree_on": 8, "shifts_whose_sign_they_disagree_on": 0, "other_shifts_within_0.1_eV_of_zero_in_one_or_more": 1, "their_mean_span": "0.08 eV, or 19% of the shifts' mean size"}, "clean_face's_top_atoms'_binding_energies_in_r²SCAN_eV": ["Si bonded to 3 Co and 3 Si, 0.0 Å deep: 98.54", "Co bonded to 7 Si, 0.7 Å deep: 778.24", "Si bonded to 4 Co and 3 Si, 1.4 Å deep: 99.23", "Si bonded to 4 Co, 2.9 Å deep: 99.33"], "structure": {"about": "In Å, with z along the outward normal. The atoms with lines are numbered, and the rest of the species and the slab's nearest atoms follow.", "cell_ang": [[11.259, 0.0, 0.0], [-5.629, 9.75, 0.0], [0.0, 0.0, 23.0]], "atoms": ["Si1 0.00 0.00 0.00", "N2 -1.32 -1.30 0.30", "C3 -2.49 -0.82 1.11", "C4 -3.54 -1.89 1.34", "Co5 0.30 -0.15 -2.22", "Si6 -1.60 -1.34 -1.65", "Co7 2.20 3.06 -2.29", "Si8 0.28 2.04 -1.81", "H 1.10 -0.36 0.93", "H -0.65 1.17 0.66", "C -0.71 -2.55 0.86", "C -0.36 -2.48 2.33", "H -4.42 -1.43 1.79", "H -3.20 -2.69 2.00", "H -3.86 -2.34 0.39", "H -2.92 0.02 0.57", "H -2.10 -0.44 2.06", "H 0.19 -2.74 0.28", "H -1.40 -3.38 0.66", "H -1.25 -2.41 2.97", "H 0.17 -3.39 2.60", "H 0.29 -1.63 2.56", "H 1.53 2.73 -0.87", "Co -1.55 3.08 -2.43", "Si 2.20 5.28 -1.81", "Co -1.55 -3.44 -2.51", "Si 2.23 -1.28 -1.76", "Si 4.12 1.97 -1.75", "Co -3.42 -0.20 -2.43", "Si 4.06 4.12 -3.20", "Si 2.18 0.90 -3.19", "Si 0.32 -2.30 -3.16", "Si -1.57 0.89 -3.20", "Si 0.32 4.17 -3.22", "Si 2.19 3.07 -4.67", "Si 0.31 -0.17 -4.65", "Si -3.45 -2.35 -3.20", "Si 0.33 -4.53 -1.84", "Si 0.30 8.50 -1.77", "Si -3.43 1.99 -1.78", "Co 0.32 6.32 -2.41", "Co 2.19 -3.42 -2.41", "Si -1.56 3.07 -4.72"]}, "run_times": ["the ground state of a slab in VASP, in PBEsol and then RPBE and then r²SCAN (100 atoms): 2,114 s on 16 vCPUs (AMD EPYC).", "a core hole of a slab in VASP, in PBEsol and then RPBE and then r²SCAN, 8 runs (100 atoms): 1,589 to 2,757 s each on 16 vCPUs (AMD EPYC, Intel Xeon)."]}